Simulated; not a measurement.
{"formula": "Sn5TeSe5", "space_group": "C2/m", "property": "electric field gradients and quadrupole couplings", "method": {"name": "r²SCAN+rVV10", "program": "dft", "known_error": "In our tests on 74 crystals, 83 quadrupole couplings of various elements lay typically 10% from the measured ones, and within 25% four times in five, though small ones can be far off."}, "notes": ["The gradients are for atoms at rest. Vzz is the tensor's principal value of largest size. A site's number counts its element's sites in the structure's order.", "Spin–orbit coupling is left out, which can move the gradients at and beside Sn and Te. In our tests it moved some heavy elements' by next to nothing, and Bi's in Bi₂Se₃ by over half."], "caution": "Some of these results are doubtful; see the notes after them.", "structure": {"cell": {"a": 13.001, "b": 5.921, "c": 8.464, "beta": 108.31}, "sites": [["Sn", "2a", 0, 0, 0], ["Sn", "4i", 0.3269, 0, 0.1787], ["Sn", "4i", 0.334, 0, 0.6486], ["Te", "2b", 0, 0.5, 0], ["Se", "2d", 0, 0.5, 0.5], ["Se", "4i", 0.1635, 0, 0.327], ["Se", "4i", 0.1727, 0, 0.8483]], "relaxed_in": "r²SCAN+rVV10", "starting_structure": "a calculated one from the Alexandria database"}, "values": {"sites": {"Sn1": {"Vzz_1e21_V_per_m2": -6.05, "asymmetry": 0.55}, "Sn2": {"Vzz_1e21_V_per_m2": 6.6, "asymmetry": 0.58}, "Sn3": {"Vzz_1e21_V_per_m2": 4.42, "asymmetry": 0.18}, "Te": {"Vzz_1e21_V_per_m2": -12.7, "asymmetry": 0.72}, "Se1": {"Vzz_1e21_V_per_m2": -31.9, "asymmetry": 0.06, "Vzz_axis": "along b"}, "Se2": {"Vzz_1e21_V_per_m2": 4.16, "asymmetry": 0.77, "Vzz_axis": "towards a neighbouring Sn"}, "Se3": {"Vzz_1e21_V_per_m2": -9.8, "asymmetry": 0.44, "Vzz_axis": "at 22° to its shortest bond (to Sn)"}}}, "ground_state": {"method": "r²SCAN+rVV10", "program": "dft", "energy_above_hull_meV_per_atom": 82, "magnetic_order": "none"}, "notes_on_the_results": {"notes": ["At Se2, a coarser mesh of k-points changes the gradient by 8%.", "At Se3, a coarser mesh of k-points changes the gradient by 6%.", "By Löwdin's projections, Se1's p orbital along the axis of Vzz holds 1.82 electrons, and the two across it 1.37 each on average; Se2's p orbital along the axis of Vzz holds 1.45 electrons, and the two across it 1.50 each on average; Se3's p orbital along the axis of Vzz holds 1.57 electrons, and the two across it 1.46 each on average. These counts move charge from anions to cations, so they compare only between sites with like neighbours, and to about 0.03 electron. In our tests such counts followed large changes of a gradient, but not always those of about 10%.", "At Sn1, Sn2, Sn3 and Te, a coarser mesh of k-points may change the gradient by up to a quarter, or by 0.04 × 10²¹ V/m² where it is small."]}, "run_times": {"this_property": ["r²SCAN+rVV10 single point with electric field gradients, 2 runs (11 atoms): 18 s (288 k-points) and 28 s (648 k-points) on 16 vCPUs (AMD EPYC).", "r²SCAN+rVV10 single point (11 atoms, 288 k-points): 20 s on 16 vCPUs (AMD EPYC).", "Together these used 18 vCPU-minutes."]}}